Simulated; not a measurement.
{"formula": "Mg7InBi6", "space_group": "R3", "property": "orbital make-up of the electronic states", "method": {"name": "r²SCAN+rVV10, with Löwdin's projections of the states", "program": "our DFT code", "known_error": "In our tests on 61 crystals, our DFT code and VASP agreed within 0.05 eV on a centre and 1 point on a share nine times in ten, but another choice of orbitals often changes a share by 10 to 60% of itself, and typically moves a centre by 0.1 eV, or by 0.3 for an early metal's d and 0.7 for a metal's p."}, "notes": ["Our DFT code projects the states on free atoms' orbitals, made orthogonal by Löwdin's method, and our own script averages over energy, so counts and shares are approximate.", "A shell's centre is the mean energy of the middle 80% of its filled states, over all its element's atoms, and its marks are the means around their 10% and 90% points. Its count includes its share of the bonds, so a formally empty shell has one too.", "Energies are from the Fermi level, and states are counted down to −17 eV. A shell may have gaps between its marks, so its centre is a mean and needn't be a level. Weight in a distant band can pull a mark far out, and the centre too.", "Densities of states are of both spins, and are converged to about 5%, except beside narrow peaks and in dips. Those at the Fermi level are averaged over about 0.1 eV, so beside a steep edge they take in its tail.", "The rest of the states lies in shells that aren't named, such as most elements' outer s, or in no orbital, as between the atoms. Most metals' empty p shells aren't projected on, so their neighbours' counts and shares take in part of that weight.", "These states are calculated without spin–orbit coupling, which would split Bi 6p and In 5p."], "structure": {"cell": {"a": 8.128, "c": 22.057}, "sites": [["Mg", "3a", 0, 0, 0], ["Mg", "9b", 0.005, 0.324, 0.7853], ["Mg", "9b", -0.0083, 0.6451, 0.8729], ["In", "3a", 0, 0, 0.3264], ["Bi", "9b", 0.0084, 0.3208, 0.921], ["Bi", "9b", 0.0135, 0.6748, 0.0707]], "relaxed_in": "r²SCAN+rVV10", "starting_structure": "a calculated one from the Alexandria database"}, "values": {"filled_shells": {"In 5s": {"electrons_per_atom": 1.2, "centre_eV": -5.25, "lower_mark_eV": -9.0, "upper_mark_eV": -2.0}, "In 5p": {"electrons_per_atom": 1.7, "centre_eV": null, "lower_mark_eV": null, "upper_mark_eV": -1.1}, "Bi 6s": {"electrons_per_atom": 1.8, "centre_eV": -10.5, "lower_mark_eV": -11.0, "upper_mark_eV": -7.8}, "Bi 6p": {"electrons_per_atom": 4.4, "centre_eV": -1.86, "lower_mark_eV": -4.0, "upper_mark_eV": -0.4}}, "states_at_the_fermi_level_per_eV_per_atom": 0.34, "mean_states_per_eV_per_atom_in_ranges_from_the_fermi_level": {"−1.5 to 0 eV": 0.67, "−0.3 to 0 eV": 0.49, "0 to 0.3 eV": 0.24, "0 to 1.5 eV": 0.14}, "shares_at_the_fermi_level_percent": {"Bi 6p": 92, "In 5p": 1, "In 5s": 1, "Bi 6s": 1, "the rest": 6}, "states_at_the_fermi_level_per_eV_per_atom_of_its_element": {"In 5s": 0.024, "In 5p": 0.059, "Bi 6s": 0.004, "Bi 6p": 0.73}}, "ground_state": {"method": "r²SCAN+rVV10", "program": "our DFT code", "energy_above_hull_meV_per_atom": 102, "magnetic_order": "none"}, "notes_on_the_results": {"notes": ["Part of In 5p lies far down, among the s bands, which pull its lower mark down to −10.6 eV, and can pull its centre too, which comes out at −4.43 eV, so neither is given as a value.", "Within 1.5 eV of the Fermi level the density of states, per eV and atom and averaged over about 0.1 eV, is highest (0.87) at −0.45 eV. It stays above half of that from −2.18 to −0.08 eV, which reaches beyond those 1.5 eV. Unaveraged, it is under 0.002, as in a gap or a very light band, from about +0.94 to +1.59 eV.", "The remaining notes are on the crystal's structure and ground state.", "Spin–orbit coupling takes the ground state's density of states at the Fermi level from 0.34 to 0.19 per eV per atom."]}, "run_times": {"this_property": ["Our DFT code, r²SCAN+rVV10 single point with density of states (14 atoms, 6×6×6 k-mesh, 10×10×10 k-mesh for the density of states): 3.5 min on 16 vCPUs (Intel Xeon)."]}}